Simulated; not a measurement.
{"formula": "LaAgAl3", "space_group": "Cmcm", "property": "plasma frequency and Fermi velocity", "method": {"name": "r²SCAN", "program": "The DFT code and BoltzTraP2 26.3.1", "known_error": "In our tests on 28 metals, its plasma frequencies missed the measured ones by 13% in the median and were mostly too high, most of all in the magnets Fe and FeSn, at 1.7 and 2.6 times the measured."}, "notes": ["BoltzTraP2 interpolated the bands from 2827 irreducible k-points. The sums over the Fermi surface are at 300 K, without spin–orbit coupling. The plasma frequency is Drude's, unscreened. All electrons are taken to have one mean free path λ, which isn't calculated. Correlations that make electrons heavier are left out."], "values": {"plasma_frequency_eV": 4.3, "rms_fermi_velocity_1e5_m_per_s": 6.59, "resistivity_times_mean_free_path_1e-16_ohm_m2": 18.6, "lowest_plasma_frequency_eV": 3.91, "highest_plasma_frequency_eV": 4.54, "resistivity_times_mean_free_path_along_best_axis_1e-16_ohm_m2": 16.9, "resistivity_times_mean_free_path_along_worst_axis_1e-16_ohm_m2": 21.0}, "structure": {"cell": {"a": 6.308, "b": 10.858, "c": 6.138}, "sites": [["La", "4c", 0, 0.244, 0.25], ["Ag", "4c", 0, 0.8862, 0.25], ["Al", "4c", 0, 0.6518, 0.25], ["Al", "8e", 0.2732, 0, 0]], "relaxed_in": "r²SCAN", "starting_structure": "a calculated one from the Alexandria database"}, "ground_state": {"method": "r²SCAN", "program": "dft", "energy_above_hull_meV_per_atom": 0, "magnetic_order": "none"}, "notes_on_the_results": {"notes": ["The plasma frequency is 4.54 eV along c, 4.42 along a and 3.91 along b, with a root mean square of 4.30. On their own k-mesh, these sums have 0.34 states per eV and atom at the Fermi level.", "The resistivity times λ is 16.9 × 10⁻¹⁶ Ω m² along c, 18.2 along a and 21.0 along b, with a harmonic mean of 18.6."]}, "run_times": {"this_property": ["r²SCAN single point with band energies, 10 runs (10 atoms, 240 k-points): from 6 s (bands at 72 k-points) to 27 s (bands at 1,414 k-points) on 16 vCPUs, summing to 2.3 min.", "BoltzTraP2, band interpolation and Boltzmann transport, 5 runs (10 atoms, 4 bands): from 5 s (72 irreducible k-points) to 44 s (2,827 irreducible k-points) on 4 vCPUs (Intel Xeon), summing to 70 s.", "Together these used 42 vCPU-minutes."]}}